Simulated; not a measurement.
{"formula": "MgCd4O5", "space_group": "I4/mmm", "property": "electric field gradients and quadrupole couplings", "method": {"name": "r²SCAN", "program": "dft", "known_error": "In our tests on 74 crystals, 83 quadrupole couplings of various elements lay typically 10% from the measured ones, and within 25% four times in five, though small ones can be far off."}, "notes": ["The gradients are for atoms at rest. Vzz is the tensor's principal value of largest size. A coupling is the size of eQVzz/h, for the isotope's tabulated quadrupole moment Q (Stone, IAEA, INDC(NDS)-0833, 2021). A site's number counts its element's sites in the structure's order.", "The remaining notes are on the crystal's structure and ground state.", "Another structure of this formula, one from Alexandria in space group I4/m, lies 15 meV per atom below the crystal.", "The gap of an oxide of Zn, Cd, In or tetravalent Sn in r²SCAN is often half the real one."], "structure": {"cell": {"a": 3.281, "c": 23.119}, "sites": [["Mg", "2a", 0, 0, 0], ["Cd", "4e", 0, 0, 0.1977], ["Cd", "4e", 0, 0, 0.4029], ["O", "2b", 0, 0, 0.5], ["O", "4e", 0, 0, 0.0924], ["O", "4e", 0, 0, 0.3008]], "relaxed_in": "r²SCAN", "starting_structure": "a calculated one from the Alexandria database"}, "values": {"sites": {"Mg": {"Vzz_1e21_V_per_m2": -1.46, "asymmetry": 0.0, "Vzz_axis": "along c (towards a neighbouring O)", "isotope": "25Mg", "quadrupole_coupling_size_MHz": 7.0, "highest_NQR_line_MHz": 2.1}, "Cd1": {"Vzz_1e21_V_per_m2": 3.74, "asymmetry": 0.0}, "Cd2": {"Vzz_1e21_V_per_m2": -1.33, "asymmetry": 0.0}, "O1": {"Vzz_1e21_V_per_m2": 1.75, "asymmetry": 0.0, "isotope": "17O", "quadrupole_coupling_size_MHz": 1.09, "highest_NQR_line_MHz": 0.326}, "O2": {"Vzz_1e21_V_per_m2": -0.8, "asymmetry": 0.0, "isotope": "17O", "quadrupole_coupling_size_MHz": 0.496, "highest_NQR_line_MHz": 0.149}, "O3": {"Vzz_1e21_V_per_m2": -0.71, "asymmetry": 0.0, "isotope": "17O", "quadrupole_coupling_size_MHz": 0.438, "highest_NQR_line_MHz": 0.131}}}, "ground_state": {"method": "r²SCAN", "program": "dft", "energy_above_hull_meV_per_atom": 60, "magnetic_order": "none"}, "run_times": {"this_property": ["r²SCAN single point with electric field gradients (10 atoms, 288 k-points): 7 s on 4 vCPUs (AMD EPYC)."]}}